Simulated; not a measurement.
{"formula": "Y6Ru5Au", "space_group": "Immm", "property": "optical response and colour of a metal", "method": {"name": "r²SCAN", "program": "dft", "known_error": "In our tests on 21 metals, its reflectance near 633 nm missed the measured one by 4 percentage points in the median, but by 19 to 28 in copper, TiN and AuAl₂, and in an earlier test by 38 in VN."}, "notes": ["The spectrum is that of independent particles, without local fields or spin–orbit coupling. The free electrons' damping isn't calculated, but taken as 0.1 eV. The transitions between bands are smeared by 0.1 eV, and their lifetimes, which would smooth peaks and dips, are left out.", "A reflectance is a flat surface's at normal incidence, and the colour is that of its mirror reflection in daylight. They and ε are means over polarisations. The film is free-standing and has that mean ε, and the sunlight is AM1.5G. The sphere is far smaller than the wavelength, and a value for a range is a mean over photon energy. The dip is the lowest clear local minimum from 390 to 750 nm, and its place is only rough.", "The lowest plasmon is taken as the first energy at which ε₁ rises through zero with an ε₂ under 2, or under 5 if that zero is sharp. The strongest peak of energy loss can lie far higher. Over 8 eV ε₁ often grazes zero, so the plasmon can be many eV wide, and another zero could have counted. Its energy hasn't been tested against measurement."], "values": {"unscreened_plasma_energy_of_free_electrons_eV": 5.13, "polarisation_of_plasmon_and_onset": "none, as they are those of the mean ε", "lowest_plasmon_eV": 11.49, "interband_onset_eV": null, "reflectance_percent": {"450 nm": 39, "550 nm": 44, "633 nm": 54, "650 nm": 57}, "permittivity_at_633_nm": {"ε1": -4.6, "ε2": 12}, "dip_in_reflectance": {"wavelength_nm": 410, "reflectance_percent": 38}, "interband_ε2": {"0.5 eV": 59, "0.75 eV": 33, "1 eV": 26, "1.25 eV": 22, "1.5 eV": 18, "2 eV": 11, "3 eV": 10, "5 eV": 8.4}, "plasmonic_quality_−ε1/ε2_at_633_nm": 0.4, "colour_CIELAB": {"L*": 73, "a*": 6, "b*": 7, "C*": 9}, "sunlight_absorbed_by_an_opaque_piece_percent": 40, "daylight_through_a_10_nm_film_percent": 39, "width_of_hyperbolic_range_eV": 0.0, "absorption_of_a_small_sphere_in_water_um2_per_um3": {"400 to 700 nm": 20, "700 to 1350 nm": 6.1}, "mean_interband_ε2_from_800_to_2500_nm": 28}, "structure": {"cell": {"a": 4.839, "b": 6.879, "c": 14.454}, "sites": [["Y", "4g", 0, 0.2401, 0], ["Y", "8l", 0, 0.2552, 0.3298], ["Ru", "2b", 0, 0.5, 0.5], ["Ru", "4i", 0, 0, 0.1662], ["Ru", "4j", 0.5, 0, 0.3339], ["Au", "2c", 0.5, 0.5, 0]], "relaxed_in": "r²SCAN", "starting_structure": "a guess, made by putting other elements into another crystal's structure, and relaxing or resizing it with learned potentials"}, "ground_state": {"method": "r²SCAN", "program": "dft", "energy_above_hull_meV_per_atom": 17, "magnetic_order": "none"}, "notes_on_the_results": {"notes": ["The mean ε₁ first rises through zero at 2.30 eV, but with an ε₂ of 10 that is too damped to count as a plasmon. The lowest zero that is sharp, or has little loss, is the plasmon at 11.49 eV.", "Up to 8 eV, the mean ε₂ of the transitions between bands has local peaks of 15 at 3.9 eV and 8.0 at 6.4 eV. It is already over 1 at 0.3 eV, the lowest energy that is looked at, so no onset is given. A clear window, in which it stays under 1 just above the plasmon, is looked for only where the plasmon lies under 5 eV.", "At 633 nm, depending on the polarisation, it reflects 54% along a, 57% along b and 53% along c, a contrast of 5 points by the unrounded values.", "The absorption of a small sphere of it in water has no strong, clear peak between 0.5 and 5 eV, but rises to 63 μm² per μm³ by 5 eV. The sphere's plasmon needs ε₁ near −3.5 and a small ε₂.", "From 4.02 eV to 4.12 eV, ε₁ is negative for one polarisation and positive for another, and that is the widest of several such stretches. But to count as hyperbolic it has to be larger in size than ε₂ in both, and no such range is 0.05 eV wide. Within that stretch it comes nearest at 4.06 eV, where ε is 0.28 + 14i along a, −0.34 + 15i along b and 0.01 + 14i along c."]}, "run_times": {"this_property": ["r²SCAN single point with independent-particle optics (12 atoms, 243 k-points, 210 bands, k·p interpolation between the k-points): 2.9 min on 4 vCPUs (AMD EPYC)."]}}